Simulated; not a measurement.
{"defect": "interstitial H", "place": "1.8 Å into the amorphous SiO₂ from interface 1, the upper (110) face of Si under SiO₂", "stack": "HfO₂/SiO₂ on Si(110)", "series": ["interstitial H in a stack of HfO₂/SiO₂ on Si(110), by its depth at interface 1, the upper (110) face of Si under SiO₂"], "model": "The clean cell has 290 atoms and is 10.9 × 11.5 Å in the plane. It repeats 15 Å of Si, 5 Å of amorphous SiO₂, 10 Å of amorphous HfO₂ and 5 Å of amorphous SiO₂, with no vacuum. The cell is a periodic stack of 15 Å of Si(110), at its own r²SCAN lattice in the plane, and 10 Å of amorphous HfO₂, of about 8.9 g/cm³, with 5 Å of amorphous SiO₂ between them on each side. The channel's two faces have 20 Si–O and 4 Si–H bonds. The film has just enough oxygen to close every shell. The learned potentials NEP89 and PET-MAD melted the film and cooled it over about 160 ps, with restraints that kept the faces' chosen bonds, the layers and a small dipole, and kept it from crystallising. It was chosen from several such quenches for a clean gap and a weak field in the channel, in r²SCAN. r²SCAN made and undid 24 defects in it, to let it settle, and relaxed its atoms and its period. A real interface has many local structures, and this is only one model.", "method": "Plane-wave PAW DFT in our DFT code, with waves that fade out about a cutoff of 510 eV and end at 561, the one k-point (¼, ¼, ¼) and 0.01 eV of Gaussian smearing. The meta-GGA r²SCAN and the screened hybrid HSE06 each relaxed all the atoms, at a fixed lattice. The learned potential PET-MAD, which knows no charge, relaxed 74 starts near this site and proposed 32 forms. Rough neutral single points, and then the relaxed states' orbitals, suggested which charges could be stable with the Fermi level between about -1.6 and 2.7 eV on HSE06's scale below. No charge past ±4 was tried, nor past ±2 in a cell that differs from the clean one only by an O atom or an added H. r²SCAN relaxed the likeliest forms, and some that were built by rule, with the charge +1, 0 or −1. In each charge that it held, it also relaxed any new form among the lowest two that another learned potential found from those forms and 32 or more distortions. That search had two rounds, whose starts and forms are counted together, repeats included. The second had more and other distortions, and handed up to twice as many forms to r²SCAN. HSE06 relaxed the lowest of them and further starts, with the charge +1, 0 or −1. Each charge's lowest state was then solved again, in every functional, with a free spin and a search for lower electronic states. A charge counts only if it stays at the defect. Its periodic images are removed by this study's own solution of Komsa and Pasquarello's model, with a Gaussian charge and a fitted dipole between layers of calculated permittivity, lined up at the far atoms. As a check, HSE06 relaxed each state again in a cell of twice the area, without that search. A layer's band edges are calculated apart, in the same functional on a k-mesh, and lined up by the potential at its inner atoms. They are the bulk material's, and lack a thin layer's confinement, though a monolayer's are those of the lone sheet. A crystal's have r²SCAN's shift from spin–orbit coupling, which nothing else has, and a glass's lie in the tails of its bands. No energy has vibrations or temperature.", "known_errors": "Against 10 measured levels of dangling bonds at Si and SiC under SiO₂, HSE06 was 0.58 eV off on average (28% of the gap). That failed our check, as it did no better between like cases than predicting no change. On Si its +1/0 levels were on average 0.31 eV too low (28%), and its 0/−1 levels 0.13 eV too high (12%). On SiC those of a C adatom over a second-layer C, which may not be the measured centre, were 2.01 eV too high (62%). Against 46 measured levels of main-group defects in bulk crystals, placed in the middle of such stacks' channels, HSE06 gave a value for 43, and was 0.13 eV off on average (7% of the gap). That missed our marks, but beat predicting no change between like cases. Against 24 measured levels of transition metals placed likewise, HSE06 was 0.18 eV off on average (13% of the gap). That passed our check. Against 9 measured levels in insulators, which are less surely assigned, HSE06 gave a value for 7, and was 0.54 eV off on average (8% of the insulator's calculated gap), mostly too low. That missed our marks, but beat predicting no change between like cases. Against 36 measured valence offsets at insulators, HSE06 was 0.73 eV off on average (36% of their size), mostly too low. That missed our marks, but beat predicting no change between like cases. HSE06's isotropic hyperfine couplings were a median of 22% from 9 measured ones. That missed our marks, but beat predicting no change between like cases. This stack's HSE06 barrier for holes from Si into amorphous SiO₂, as a mean over its interfaces, is 0.91 eV (20%) under the median of 4 laboratories' measurements. This stack's HSE06 barrier for holes from amorphous HfO₂ into amorphous SiO₂, as a mean over its interfaces, is 0.26 eV (25%) under the median of 2 laboratories' measurements. This stack's HSE06 barrier for electrons from the valence edge of Si into amorphous SiO₂, as a mean over its interfaces, is 0.33 eV (8%) under the median of 2 laboratories' measurements. A 4×4 k-mesh moved r²SCAN's formation energies of seven defects by up to 0.03 eV (about 1%) in a stack on Si that is 12 Å wide, and a Si vacancy's by 0.18 eV (about 5%) in one of 11 Å. The search for forms had one round unless the method says two, and it can miss a lower one, above all in a glass. After one round, a harder search put some charge over 0.1 eV lower in r²SCAN in 18 of 70 random defects, by 0.55 eV on average (19% of those formation energies) and up to 1.3. After two, a third round did so in 8 of 50 others, by 0.47 eV on average (23% of those formation energies) and up to 1.0. A state with fewer than two unpaired electrons had our DFT code's light search for lower electronic states, and its standard one lowered none of 180 such states. In 139 defects, VASP's r²SCAN levels on the same structures differed by 0.02 eV on average (0.8% of the first layer's HSE06 gap).", "notes": ["In HSE06's charge 0 the H is no atom or hydride, but still a proton on an anion, and each electron beyond charge +1 lies on the stack's own atoms beside it.", "The defect may have further levels in its own layer's wider gap, since a charge whose orbital lies in the bands of Si can't be kept on it here.", "In charge −1 it lies 1.4 Å into the amorphous SiO₂ from interface 2, the first interface of SiO₂ with HfO₂.", "At a level outside the gap of Si, one of the two charges would in time give its carrier to those bands. It stays at the defect here, since this thin cell's gap is wider or its own atoms hold it."], "conventions": "Edges, levels and orbitals count from each functional's own valence edge of Si, where that layer comes nearest to the defect. A formation energy has the Fermi level there, and exchanges atoms with H₂ molecules. Atoms keep their numbers in the clean stack. The near atoms' places count from the defect's centre, with z across the layers. Each is at its periodic image nearest that, so a bond may cross the cell's edge. An IAO charge is an atom's charge in our DFT code's intrinsic atomic orbitals. A distortion includes any shift of whole layers against each other, which so small a cell can exaggerate.", "band_edges_eV": {"HSE06": {"Si": {"valence": 0.0, "conduction": 1.13}, "amorphous SiO₂": {"valence": -3.6, "conduction": 3.87}, "amorphous HfO₂": {"valence": -2.85, "conduction": 2.7}}, "HISS": {"Si": {"valence": 0.0, "conduction": 1.41}, "amorphous SiO₂": {"valence": -4.11, "conduction": 4.43}, "amorphous HfO₂": {"valence": -3.23, "conduction": 3.12}}, "TASK": {"Si": {"valence": 0.0, "conduction": 1.0}, "amorphous SiO₂": {"valence": -3.4, "conduction": 5.1}, "amorphous HfO₂": {"valence": -2.6, "conduction": 2.72}}, "r²SCAN": {"Si": {"valence": 0.0, "conduction": 0.76}, "amorphous SiO₂": {"valence": -3.02, "conduction": 3.34}, "amorphous HfO₂": {"valence": -2.37, "conduction": 2.08}}, "G₀W₀ from HSE06, in the bulk crystal, on HSE06's scale, with no like correction to the defect's levels": {"known_error": "G₀W₀'s edges aren't shown to be better than the hybrids'. It has no vertex terms or vibrations, its gap of Si is 1.41 eV, or 26% over the 1.12 measured at room temperature, and a start from r²SCAN made seven crystals' gaps 6 to 15% narrower.", "Si": {"valence": -0.55, "conduction": 0.86}}}, "lowest held charges as the Fermi level rises through the gap of Si": {"HSE06": ["+1", "−1"], "HISS": ["+1", "−1"], "TASK": ["+1", "−1"], "r²SCAN": ["+1", "−1"]}, "charge_transition_levels": [{"charges": "+1/0", "eV": {"HSE06": 1.32, "HISS": 1.54, "TASK": 0.97, "r²SCAN": 0.89}, "against Si": {"over the conduction edge": ["HSE06", "HISS", "r²SCAN"], "in the gap": ["TASK"]}, "in_HSE06": {"both_charges_can_be_the_lowest": false, "mass_weighted_distortion_angstrom_root_u": 9.1, "note": "The two charges differ in their bonds, so the distortion and any relaxation energy include that rebonding, which may have a barrier.", "from the edges of Si, eV": {"over_valence": 1.32, "under_conduction": -0.19}, "from the edges of amorphous SiO₂, eV": {"over_valence": 4.92, "under_conduction": 2.55}, "from the edges of amorphous HfO₂, eV": {"over_valence": 4.17, "under_conduction": 1.38}, "at the fixed atoms of charge 0": {"vertical_level_eV": 0.14, "relaxation_energy_eV": 1.18}, "eV in a cell of twice the area": 1.32}}, {"charges": "+1/−1", "eV": {"HSE06": 0.71, "HISS": 0.92, "TASK": 0.35, "r²SCAN": 0.35}, "against Si": {"in the gap": ["HSE06", "HISS", "TASK", "r²SCAN"]}, "in_HSE06": {"both_charges_can_be_the_lowest": true, "note": "The two charges differ in their bonds, so the distortion and any relaxation energy include that rebonding, which may have a barrier.", "from the edges of Si, eV": {"over_valence": 0.71, "under_conduction": 0.42}, "from the edges of amorphous SiO₂, eV": {"over_valence": 4.31, "under_conduction": 3.17}, "from the edges of amorphous HfO₂, eV": {"over_valence": 3.56, "under_conduction": 2.0}, "eV in a cell of twice the area": 0.69}}, {"charges": "0/−1", "eV": {"HSE06": 0.09, "HISS": 0.29, "TASK": -0.26, "r²SCAN": -0.19}, "against Si": {"in the gap": ["HSE06", "HISS"], "under the valence edge": ["TASK", "r²SCAN"]}, "in_HSE06": {"both_charges_can_be_the_lowest": false, "mass_weighted_distortion_angstrom_root_u": 9.0, "note": "The two charges differ in their bonds, so the distortion and any relaxation energy include that rebonding, which may have a barrier.", "from the edges of Si, eV": {"over_valence": 0.09, "under_conduction": 1.03}, "from the edges of amorphous SiO₂, eV": {"over_valence": 3.69, "under_conduction": 3.78}, "from the edges of amorphous HfO₂, eV": {"over_valence": 2.95, "under_conduction": 2.61}, "at the fixed atoms of charge 0": {"vertical_level_eV": 1.46, "relaxation_energy_eV": 1.37}, "eV in a cell of twice the area": 0.06}}], "U = E(q+1) + E(q−1) − 2E(q), in eV, by q": {"0": {"HSE06": -1.22, "HISS": -1.25, "TASK": -1.23, "r²SCAN": -1.08}}, "charge_states": [{"charge": "+1", "formation_energy_eV": {"HSE06": 0.18, "HISS": 0.0, "r²SCAN": 0.54}, "in_HSE06": {"net_spin_moment_mu_B": 0, "atoms": [{"atom": "H291", "bonds_angstrom": {"O161": 0.991}, "iao_charge": 0.4}], "new_bonds_angstrom": {"O161–H291": 0.99}, "largest_move_of_a_host_atom_angstrom": {"within 5 Å": 0.24, "beyond": 0.06}, "included_correction_for_periodic_images_eV": 0.03, "near_atoms_angstrom": {"O107": [-0.65, -0.15, -1.07], "O209": [1.95, 0.56, -0.06], "Si264": [-2.12, -0.33, -0.41], "O247": [1.45, -1.49, 1.34], "Si95": [0.11, 0.16, -2.51], "O161": [-0.55, 2.22, 1.19], "Si125": [2.43, -0.96, 0.2], "O176": [-2.19, -1.06, 1.0], "H291": [0.32, 2.51, 0.81], "O152": [-2.56, 1.23, -0.18], "O102": [2.33, -1.81, -1.15], "Si277": [-1.87, 2.64, 0.18], "Si175": [2.74, 1.96, -0.12], "Si90": [1.42, -1.77, -2.57], "Si225": [1.1, -1.55, 2.89], "O108": [-3.04, -1.2, -1.38], "O153": [-0.4, -2.23, 2.81]}}, "change of HSE06's formation energy in a cell of twice the area, eV": 0.0, "higher_forms_without_the_electronic_search": {"HSE06": [{"eV_higher": 0.17, "net_spin_moment_mu_B": 0, "new_bonds_angstrom": {"Si88–H291": 1.62, "Si95–H291": 1.61}, "broken_bonds_angstrom": {"Si88–Si95": 3.21}}], "r²SCAN": [{"eV_higher": 0.04, "net_spin_moment_mu_B": 0, "new_bonds_angstrom": {"O161–H291": 0.99}}, {"eV_higher": 0.15, "net_spin_moment_mu_B": 0, "new_bonds_angstrom": {"O107–H291": 0.99}}, {"eV_higher": 0.22, "net_spin_moment_mu_B": 0, "new_bonds_angstrom": {"O105–H291": 0.99}}, {"eV_higher": 0.49, "net_spin_moment_mu_B": 0, "new_bonds_angstrom": {"O209–H291": 1.03}}]}}, {"charge": "0", "formation_energy_eV": {"HSE06": 1.5, "HISS": 1.54, "r²SCAN": 1.43}, "in_HSE06": {"net_spin_moment_mu_B": 1, "atoms": [{"atom": "H291", "bonds_angstrom": {"O107": 0.963}, "iao_charge": 0.39}, {"atom": "Si95", "bonds_angstrom": {"Si84": 2.318, "Si88": 2.324, "Si90": 2.327}, "bond_angles_degrees": [111.0, 115.3, 115.3], "iao_charge": -0.14, "iao_charge_in_the_clean_stack": 0.49}, {"atom": "O107", "bonds_angstrom": {"H291": 0.963, "Si264": 1.632}, "bond_angles_degrees": [114.7], "iao_charge": -0.85, "iao_charge_in_the_clean_stack": -0.91}], "new_bonds_angstrom": {"O107–H291": 0.96}, "broken_bonds_angstrom": {"Si95–O107": 2.98}, "largest_move_of_a_host_atom_angstrom": {"within 5 Å": 1.14, "beyond": 0.32}, "hirshfeld_spins": {"Si95": 0.51}, "hyperfine_couplings_MHz": [{"atom": "Si95", "isotope": "Si-29", "isotropic": -230.0, "principal_values": [-371.1, -160.0, -159.0]}, {"atom": "Si73", "isotope": "Si-29", "isotropic": -34.5, "principal_values": [-45.1, -29.7, -28.8]}, {"atom": "O107", "isotope": "O-17", "isotropic": -17.9, "principal_values": [-29.6, -12.1, -12.0]}, {"atom": "Si90", "isotope": "Si-29", "isotropic": 13.4, "principal_values": [9.1, 15.4, 15.7]}], "localised_orbitals": [{"eV": 0.14, "spin": "up", "filling": 1.0, "share_on_the_near_atoms": 0.48, "largest_shares": {"Si95": 0.35}}], "included_correction_for_periodic_images_eV": 0.0, "near_atoms_angstrom": {"H291": [0.0, 0.0, 0.0], "O107": [-0.56, -0.78, -0.09], "O209": [1.89, 0.56, 0.16], "Si264": [-2.15, -0.46, -0.23], "O161": [-0.53, 2.07, 1.29], "O152": [-2.31, 1.15, -0.32], "Si125": [2.47, -0.96, 0.26], "O247": [1.67, -1.62, 1.46], "Si95": [0.15, 0.29, -2.78], "Si277": [-1.68, 2.55, 0.25], "O102": [2.28, -1.7, -1.14], "O176": [-2.86, -1.1, 1.06], "Si90": [1.34, -1.69, -2.52], "Si175": [2.71, 1.94, -0.1], "O108": [-2.73, -1.25, -1.52], "O153": [-0.44, -2.2, 2.71], "Si225": [1.09, -1.61, 2.94], "Si88": [1.43, 2.23, -2.75], "Si84": [-1.36, 0.32, -4.55]}}, "change of HSE06's formation energy in a cell of twice the area, eV": 0.01, "higher_forms_without_the_electronic_search": {"r²SCAN": [{"eV_higher": 0.27, "net_spin_moment_mu_B": 1, "new_bonds_angstrom": {"Si95–H291": 1.52}, "broken_bonds_angstrom": {"Si88–Si95": 2.69}}]}}, {"charge": "−1", "formation_energy_eV": {"HSE06": 1.59, "HISS": 1.83, "r²SCAN": 1.23}, "in_HSE06": {"net_spin_moment_mu_B": 0, "atoms": [{"atom": "H291", "bonds_angstrom": {"Si225": 1.701, "Hf278": 1.959}, "bond_angles_degrees": [112.2], "iao_charge": -0.26}], "new_bonds_angstrom": {"Si225–H291": 1.7, "Hf278–H291": 1.96}, "largest_move_of_a_host_atom_angstrom": {"within 5 Å": 0.31, "beyond": 0.14}, "included_correction_for_periodic_images_eV": -0.02, "near_atoms_angstrom": {"O107": [-0.6, -0.22, -1.05], "H291": [0.23, -0.09, 1.92], "O209": [2.0, 0.54, 0.01], "Si264": [-2.09, -0.29, -0.4], "Si95": [0.13, 0.14, -2.48], "O161": [-0.57, 2.24, 1.33], "O247": [1.63, -1.69, 1.27], "O176": [-2.27, -1.04, 0.99], "Si125": [2.53, -0.99, 0.18], "O152": [-2.47, 1.28, -0.24], "Si277": [-1.74, 2.64, 0.32], "Si225": [1.02, -1.35, 2.75], "O102": [2.46, -1.75, -1.24], "Si175": [2.77, 1.95, -0.1], "Hf278": [-0.21, 1.41, 3.09], "Si90": [1.47, -1.75, -2.57], "O108": [-2.98, -1.16, -1.43], "O153": [-0.43, -2.18, 2.75]}}, "change of HSE06's formation energy in a cell of twice the area, eV": -0.03, "higher_forms_without_the_electronic_search": {"r²SCAN": [{"eV_higher": 0.31, "net_spin_moment_mu_B": 0, "new_bonds_angstrom": {"Si93–H291": 1.52}}, {"eV_higher": 0.85, "net_spin_moment_mu_B": 0, "new_bonds_angstrom": {"Si88–H291": 1.54}}, {"eV_higher": 1.03, "net_spin_moment_mu_B": 0, "new_bonds_angstrom": {"O107–H291": 0.98}, "broken_bonds_angstrom": {"Si95–O107": 3.11}}, {"eV_higher": 1.11, "net_spin_moment_mu_B": 0, "new_bonds_angstrom": {"Si90–H291": 1.55}}, {"eV_higher": 1.43, "net_spin_moment_mu_B": 0, "new_bonds_angstrom": {"Si277–H291": 1.58}}]}}], "agreement_of_the_functionals": {"formation_energies_of_one_sign": "2 of 3"}, "run_times": ["r²SCAN relaxation in our DFT code, 29 runs (290 to 291 atoms): 193 to 1,928 s each on 16 vCPUs (AMD EPYC, AMD EPYC 9755, Intel Xeon).", "search of the defect's forms with the learned potential PET-MAD, 2 runs (291 atoms): 510 to 603 s each on 16 vCPUs (AMD EPYC).", "r²SCAN single point with a search for lower states in our DFT code, 4 runs (290 to 291 atoms): 184 to 248 s each on 32 vCPUs (AMD EPYC).", "r²SCAN rough single points on the proposed forms in our DFT code, 6 runs (291 atoms): 170 to 261 s each on 16 vCPUs (AMD EPYC, Intel Xeon).", "relaxations with a learned potential, and not DFT, 6 runs (291 atoms): 8 to 11 s each on one shared H100.", "r²SCAN relaxation in our DFT code, 2 runs (290 to 291 atoms): 18 to 21 s each on one H100.", "HSE06 relaxation in our DFT code (290 atoms): 464 s on 32 vCPUs (AMD EPYC).", "HSE06 single point with a search for lower states in our DFT code (290 atoms): 86 s on one H200.", "HSE06 relaxation in our DFT code, 8 runs (291 to 581 atoms): 25 to 221 s each on one H100.", "HSE06 single point with a search for lower states in our DFT code, 5 runs (291 atoms): 63 to 76 s each on one H100.", "HISS single point with a search for lower states in our DFT code, 3 runs (291 atoms): 79 to 92 s each on one H100.", "HISS single point with a search for lower states in our DFT code (290 atoms): 100 s on one H200.", "TASK single point with a search for lower states in our DFT code, 3 runs (291 atoms): 20 to 21 s each on one H100.", "TASK single point with a search for lower states in our DFT code (290 atoms): 185 s on 32 vCPUs (AMD EPYC)."]}